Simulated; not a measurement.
{"formula": "Ag4TeS4", "space_group": "I4/m", "property": "plasma frequency and Fermi velocity", "method": {"name": "r²SCAN", "program": "The DFT code and BoltzTraP2 26.3.1", "known_error": "In our tests on 28 metals, its plasma frequencies missed the measured ones by 13% in the median and were mostly too high, most of all in the magnets Fe and FeSn, at 1.7 and 2.6 times the measured."}, "notes": ["BoltzTraP2 interpolated the bands from 404 irreducible k-points. The sums over the Fermi surface are at 300 K, without spin–orbit coupling. The plasma frequency is Drude's, unscreened. All electrons are taken to have one mean free path λ, which isn't calculated. Correlations that make electrons heavier are left out."], "structure": {"cell": {"a": 10.472, "c": 3.902}, "sites": [["Ag", "8h", 0.1597, 0.3392, 0], ["Te", "2a", 0, 0, 0], ["S", "8h", 0.0535, 0.7555, 0]], "relaxed_in": "r²SCAN", "starting_structure": "a calculated one from the Alexandria database"}, "values": {"plasma_frequency_eV": 2.6, "rms_fermi_velocity_1e5_m_per_s": 3.25, "resistivity_times_mean_free_path_1e-16_ohm_m2": 26.5, "lowest_plasma_frequency_eV": 2.18, "highest_plasma_frequency_eV": 3.28, "resistivity_times_mean_free_path_along_best_axis_1e-16_ohm_m2": 18.0, "resistivity_times_mean_free_path_along_worst_axis_1e-16_ohm_m2": 34.8}, "ground_state": {"method": "r²SCAN", "program": "dft", "energy_above_hull_meV_per_atom": 91, "magnetic_order": "none"}, "notes_on_the_results": {"notes": ["The plasma frequency is 2.18 eV in the ab plane and 3.28 along c, with a root mean square of 2.60. On their own k-mesh, these sums have 0.58 states per eV and atom at the Fermi level.", "The resistivity times λ is 34.8 × 10⁻¹⁶ Ω m² in the ab plane and 18.0 along c, with a harmonic mean of 26.5."]}, "run_times": {"this_property": ["r²SCAN single point with band energies, 5 runs (9 atoms, 320 k-points): from 9 s (bands at 56 k-points) to 15 s (bands at 320 k-points) on 16 vCPUs (AMD EPYC), summing to 60 s.", "BoltzTraP2, band interpolation and Boltzmann transport, 3 runs (9 atoms, 5 bands): from 2 s (56 irreducible k-points) to 4 s (404 irreducible k-points) on 4 vCPUs (AMD EPYC), summing to 9 s.", "Together these used 17 vCPU-minutes."]}}